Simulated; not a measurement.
{"formula": "BaCu3Zn9", "space_group": "C2/m", "property": "relaxed structure and formation energy", "method": {"name": "r²SCAN", "program": "dft", "known_error": "On alloys and other crystals with few anions or none in our tests, it missed measured formation enthalpies by 0.05 eV per atom and volumes by 1.5% on average. Its competing phases and elements may have used any of our builds. Put on one zero, their energies agreed within 0.13 meV per atom in nine of ten, but about one magnetic run in fifty ended in another state."}, "notes": ["DFT took every step of the relaxation. No distortion of lower symmetry was looked for, except any that an order of spins or orbitals brings, so the crystal may be unstable against one.", "The hull is built from a list of measured and predicted phases of these elements, in the same method. Most of those were relaxed by a learned potential and then loosely by DFT, which in a few left the potential's cell as it was.", "In our tests the cohesive energies of 22 transition metals missed by 0.4 eV per atom on average, and a compound carries its elements' errors in proportion.", "The states at the Fermi level are averaged over about 0.1 eV.", "A label such as Cu1 counts that element's sites, in the structure's order.", "The formation energy is relative to bcc Ba, fcc Cu and hcp Zn.", "Our list of phases has no other structure of this formula, so none was compared."], "caution": "Some of these results are doubtful; see the notes after them.", "values": {"formation_energy_eV_per_atom": -0.094, "energy_above_hull_meV_per_atom": 99, "cohesive_energy_eV_per_atom": 2.17, "band_gap_eV": 0.0, "states_at_fermi_level_per_eV_per_atom": 0.39, "unenhanced_sommerfeld_coefficient_mJ_per_K2_per_mol_of_atoms": 0.92, "density_g_per_cm3": 7.38, "volume_Å3_per_atom": 15.87, "magnetic_order": "none", "dimensions_of_bonding": 3, "is_polar": false, "nearest_neighbours_Å": {"Cu–Cu": 2.46, "Cu–Zn": 2.46, "Zn–Zn": 2.58, "Ba–Zn": 3.26}, "neighbours": {"Ba": "14 Zn at 3.26 to 3.50 Å and 6 Cu (2 at 3.38 and 4 at 3.50 Å)", "Cu1": "10 Zn (2 at 2.46, 4 at 2.71 and 4 at 2.74 Å) and 2 Ba at 3.38 Å [icosahedron]", "Cu2": "2 Cu at 2.46 Å, 8 Zn at 2.54 to 2.74 Å and 2 Ba at 3.50 Å [icosahedron]", "Zn1": "2 Cu at 2.46 Å, 8 Zn (4 at 2.58 and 4 at 2.89 Å) and 2 Ba at 3.50 Å", "Zn2": "3 Cu (1 at 2.54, 1 at 2.57 and 1 at 2.71 Å), 7 Zn (5 at 2.58 to 2.73 and 2 at 3.07 to 3.28 Å) and 2 Ba at 3.31 and 3.35 Å", "Zn3": "9 Zn at 2.63 to 3.08 Å, 3 Cu (1 at 2.73 and 2 at 2.74 Å) and 1 Ba at 3.26 Å"}, "lowest_mixture_of_other_formulas": [{"formula": "BaCu4Zn9", "space_group": "I4/mcm", "share_of_atoms": 0.808, "formation_energy_eV_per_atom": -0.185, "structure_is_from": "Alexandria"}, {"formula": "BaZn13", "space_group": "Fm-3c", "share_of_atoms": 0.135, "formation_energy_eV_per_atom": -0.216, "structure_is_from": "the Materials Project"}, {"formula": "BaZn5", "space_group": "Cmcm", "share_of_atoms": 0.058, "formation_energy_eV_per_atom": -0.26, "structure_is_from": "the Materials Project"}], "energy_above_that_mixture_meV_per_atom": 99}, "structure": {"cell": {"a": 4.919, "b": 13.086, "c": 6.752, "beta": 108.32}, "sites": [["Ba", "2a", 0, 0, 0], ["Cu", "2c", 0, 0, 0.5], ["Cu", "4e", 0.25, 0.25, 0], ["Zn", "2d", 0, 0.5, 0.5], ["Zn", "8j", 0.1083, 0.3747, 0.2396], ["Zn", "8j", 0.1502, 0.1793, 0.3528]], "relaxed_in": "r²SCAN", "before_relaxation": {"source": "a calculated one from the Alexandria database", "space_group": "C2/m", "cell": {"a": 4.973, "b": 13.22, "c": 6.937, "beta": 109.12}, "sites": [["Ba", "2a", 0, 0, 0], ["Cu", "2c", 0, 0, 0.5], ["Cu", "4e", 0.25, 0.25, 0], ["Zn", "2d", 0, 0.5, 0.5], ["Zn", "8j", 0.1121, 0.377, 0.2352], ["Zn", "8j", 0.1584, 0.1789, 0.3534]]}}, "notes_on_the_results": {"notes": ["Started from a learned potential's guess instead, DFT relaxes the crystal into another form, which isn't clearly lower.", "No lower state came from starting with parallel spins."]}, "run_times": {"relaxation_and_ground_state": ["The learned potential PET-MAD, first guess at the structure, which DFT may not use (13 atoms): 11 s on 4 vCPUs (Intel Xeon).", "r²SCAN single point, 4 runs (13 atoms): from 22 s to 82 s (both of those: 48 k-points, spin-polarised) on 4 vCPUs (Intel Xeon), summing to 3.1 min.", "r²SCAN single point, 6 runs (13 atoms): from 11 s (450 k-points) to 29 s (192 k-points, spin-polarised, light settings) on 16 vCPUs, summing to 1.7 min.", "r²SCAN relaxation, 5 runs (13 atoms): from 8 s (80 k-points, 5 steps) to 62 s (450 k-points, 4 steps) on 16 vCPUs, summing to 2.3 min.", "r²SCAN single point with band energies (13 atoms, 240 k-points, bands at 330 k-points): 37 s on 16 vCPUs (Intel Xeon).", "Together these used 86 vCPU-minutes."]}}